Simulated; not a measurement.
{"formula": "BaSrMgSbP", "space_group": "Cmc2_1", "property": "band gap", "method": {"name": "HSE06, without phonons or spin–orbit coupling, but for the values that name the coupling", "program": "dft", "known_error": "In our tests on 150 semiconductors to which it gave 1 to 4 eV, HSE06 missed the measured gap by 0.3 eV on average, and was up to about 1 eV too narrow in ionic ones."}, "notes": ["The change that spin–orbit coupling makes to the gap is from HSE06 made self-consistent with it.", "In our tests on 16 gaps under 4 eV, HSE06 with the coupling was 0.2 eV narrower than measured on average, and it can be 1 eV narrower in an ionic crystal.", "Coordinates of k are in the reciprocal axes of the conventional cell."], "structure": {"cell": {"a": 4.579, "b": 17.342, "c": 8.055}, "sites": [["Ba", "4a", 0, 0.2185, 0], ["Sr", "4a", 0, 0.0365, 0.3668], ["Mg", "4a", 0, 0.4062, 0.2059], ["Sb", "4a", 0, 0.4329, 0.572], ["P", "4a", 0, 0.1592, 0.6277]], "relaxed_in": "r²SCAN+rVV10", "starting_structure": "a calculated one from the Open Quantum Materials Database"}, "values": {"band_gap_eV": 1.18, "gap_type": "indirect", "valence_top_at": "Γ", "conduction_bottom_at": "zone-boundary point k = (0, 1, 0)", "least_direct_gap_eV": 1.37, "least_direct_gap_at": "zone-boundary point k = (0, 1, 0)", "band_gap_with_spin_orbit_eV": 1.11, "least_direct_gap_with_spin_orbit_eV": 1.27}, "ground_state": {"method": "r²SCAN+rVV10", "program": "dft", "energy_above_hull_meV_per_atom": 19, "band_gap_eV": 0.92, "band_gap_with_spin_orbit_eV": 0.87, "magnetic_order": "none"}, "run_times": {"this_property": ["HSE06 single point (10 atoms, 48 k-points): 19 s on 16 vCPUs (AMD EPYC).", "HSE06 single point with band energies (10 atoms, 10 k-points, bands at 1 k-point): 17 s on 16 vCPUs (AMD EPYC).", "HSE06+SOC single point with band energies (10 atoms, 10 k-points, bands at 1 k-point): 76 s on 16 vCPUs (AMD EPYC).", "Together these used 30 vCPU-minutes."]}}